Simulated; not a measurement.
{"property": "adsorption energy", "adsorbate": "SiH2", "adsorbate_name": "silylene", "adsorbate_formula": "H2Si", "surface": "bare Rh(111)", "series": ["Adsorption of SiHx on bare Rh(111), changing the number of H", "Adsorption of SiH2 on the close-packed faces of bare metals, changing the metal"], "definition": "The energy of the slab with one adsorbate, less those of the relaxed clean slab and the free adsorbate, so that a negative one means binding. It has no zero-point, thermal or spin–orbit term.", "method": "Plane-wave PAW DFT in our DFT code, with a dipole correction and Gaussian smearing of 0.2 eV, extrapolated to none. r²SCAN+rVV10 relaxed the slabs at a cutoff of 570 eV with a shifted 2×2 mesh, and their energies are single points with a Γ-centred 3×3 mesh. rev-vdW-DF2, vdW-DF2 and RPBE each relaxed the lowest structure and its references again, with no search of its own (so a looser form may be lower in it) and with the slab scaled to its own lattice, at 510 eV (570 for vdW-DF2). VASP 6.6.1 repeated the main single points at 600 eV, from two starts of the spins and with a free moment. Its slabs had real-space projectors, and each of their starts began with a rough run in RPBE. The free adsorbate is in a box, at Γ with 0.01 eV of smearing. Our DFT code's cutoffs are the middle of a smooth edge, and its single points have its search for lower electronic states. The slab's runs have no spin, though r²SCAN+rVV10 would lower the clean one's free energy at this smearing by 0.10 eV by making it magnetic, which is probably an artefact.", "slab": "The slab was cut from the bulk crystal, with 4 atomic layers. The lowest 2 are held at the bulk's places. Its cell has 64 Rh, and one adsorbate on one side, which is 1.01 per nm².", "search": "The learned potential PET-MAD with D3 and another learned potential proposed poses from 208 starts and 24 further moves. DFT took a few steps in 10 trials, and went on to relax 3. The search was for the whole molecule, and didn't look for its reactions, whose products may lie much lower. Starts were put in contact, so a barrier may lie between the gas and a structure here.", "known_errors": "Against 21 measured energies of atoms, CH₃, CO and NO on late transition metals, most at a higher coverage than ours, r²SCAN+rVV10 failed our check. It missed them by 0.55 eV on average (23% of their mean), always binding too strongly, and changes between like cases by 0.14 eV (38%). The other methods' errors in the energies were 20% in rev-vdW-DF2, 8% in vdW-DF2 and 8% in RPBE. For CO and NO alone r²SCAN+rVV10's error was 51%, and it put CO on another site on 4 of 5 metals where it is measured on top. None of those adsorbates had Si. Against the RPA on its own structures, on Cu, Ru, Mo and TiN, r²SCAN+rVV10 bound molecules more strongly by 0.42 eV on average (44%, in 38 cases), and atoms and radicals by 0.45 eV (12%, in 17). rev-vdW-DF2 did so by 21% and 13%. In 70 random cases, two searches that were at least as thorough as this one differed by over 0.05 eV in five (by up to 1.2 eV, or about 50%), and in a sixth only one of them found a minimum with the molecule whole. So a lower structure is missed in a few per cent or more. In 25 cases, 1.3 to 2 times the area moved the energy by 0.02 eV on average (1%), and 0.19 at most. On ten metallic faces two more held layers moved CO's and O's energies by 0.06 eV on average (2%), and by 0.13 at most.", "doubts": ["Some of these results are doubtful; see the notes after them."], "adsorption_energy_eV": {"r²SCAN+rVV10": -4.79, "rev-vdW-DF2": null, "vdW-DF2": -3.11, "RPBE": null, "r²SCAN+rVV10 in VASP": -4.78}, "why_null": {"rev-vdW-DF2": "It didn't keep this form in that functional. It is split into Si (bonded to the surface's Rh) and 2 × H (bonded to the surface's Rh). Within the adsorbate 2 Si–H bonds opened.", "RPBE": "It didn't keep this form in that functional. It is split into SiH (bonded to the surface's Rh) and H (bonded to the surface's Rh). Within the adsorbate 1 Si–H bond opened."}, "agreement": "The 2 functionals agree on the sign. They span 1.68 eV, or 35% of r²SCAN+rVV10's value.", "lower_product_from_another_start": {"about": "So in r²SCAN+rVV10 the whole adsorbate is at best metastable. The barrier to this wasn't calculated and may be high, and other products may lie lower.", "binding": "It is split into SiH (bonded to the surface's Rh) and H (bonded to the surface's Rh). Within the adsorbate 1 Si–H bond opened.", "energy_from_the_same_zero_eV": {"r²SCAN+rVV10": -5.43, "rev-vdW-DF2": -4.92, "vdW-DF2": -3.73, "RPBE": -4.33}}, "in_r²SCAN+rVV10": {"geometry": {"about": "A bond here is a distance within 0.4 Å of the sum of two covalent radii, or 0.3 Å with H.", "binding": "Its Si is bonded to 3 Rh of the surface; 2 of its H are each bonded to 1 Rh of the surface.", "bonds_to_the_surface": {"adsorbate Si (which had bonds to 2 H) to surface Rh": {"ang": [2.28, 2.37, 2.38], "bond_index_ICOBI": [0.71, 0.44, 0.43]}, "adsorbate H (which had bonds to 1 Si) to surface Rh": {"ang": [1.63, 1.63], "bond_index_ICOBI": [0.38, 0.38]}}, "height_of_its_lowest_Si_over_the_outermost_Rh_ang": 1.8, "its_most_changed_bonds_free_and_adsorbed_ang": {"Si–H": [[1.523, 1.834], [1.523, 1.83]]}, "angles_free_and_adsorbed_deg": {"at its bonded Si": [[90.8], [99.7]]}, "largest_move_in_the_slab_but_for_H_ang": {"Rh": 0.15}, "shortest_distance_to_its_periodic_images_ang": 7.91}, "parts_of_the_energy_eV": {"straining_the_slab": 0.21, "straining_the_adsorbate": 0.98, "joining_the_two_in_those_shapes": -5.98}, "rVV10's_term_within_the_whole_eV": -0.27, "bader_charges_e": {"net_on_the_adsorbate's_atoms": 0.65, "at_its_closest_bonds_before_and_after": {"adsorbate Si (which had bonds to 2 H)": [1.39, 1.14], "adsorbate H (which had bonds to 1 Si)": [-0.7, -0.24], "surface Rh": [-0.06, -0.36]}}, "dipole_of_the_free_adsorbate_debye": 0.19, "work_function_clean_and_covered_eV": [5.23, 5.11], "d_band_centre_of_the_clean_site_from_the_fermi_level_eV": {"Rh": -1.91}, "vibrations": {"about": "Harmonic and unscaled. The slab is fixed but for atoms bonded to the adsorbate (unless 6.5 or more times as heavy as their partner), so some modes are partly the slab's. The zero-point change is with all of it fixed. The adsorbed list has only modes with over 12% of their kinetic energy on the adsorbate. Modes against the surface are rough, and those under 100 cm⁻¹ aren't listed.", "free_per_cm": [2041, 2038, 1010], "adsorbed_per_cm": [1725, 1706, 583, 514, 390, 352, 325, 245, 213, 183, 132, 130, 121], "change_of_zero_point_energy_on_adsorption_eV": 0.05}, "structure": {"about": "In Å, from the slab's nearest atom, with z along the outward normal.", "cell_ang": [[10.714, 0.0, 0.0], [-5.357, 9.279, 0.0], [0.0, 0.0, 23.0]], "adsorbate": ["Si -1.39 -0.93 1.69", "H 0.01 0.26 1.61", "H -2.79 0.25 1.62"], "nearest_atoms_of_the_slab": ["Rh 0.00 0.00 0.00", "Rh -2.76 0.01 0.01", "Rh -1.37 -2.39 -0.06", "Rh 1.31 2.30 -0.13", "Rh -4.07 2.30 -0.13", "Rh -1.38 2.34 -0.13", "Rh -5.41 -0.03 -0.13", "Rh 2.65 -0.03 -0.13", "Rh -4.08 -2.36 -0.12", "Rh 1.33 -2.37 -0.12"]}}, "as_the_other_functionals_relaxed_it": {"vdW-DF2": {"lattice_longer_by_percent": 4.3, "bond_from_its_Si_to_Rh_ang": 2.34}}, "orbital_levels_from_the_vacuum_eV": {"about": "An empty level within 1.2 eV of the vacuum is left out.", "r²SCAN+rVV10": {"free_adsorbate": {"highest_filled": -6.02, "lowest_empty": -3.78}}}, "notes_on_the_results": {"doubts": ["It counts as whole, but has 2 Si–H bonds stretched by over 18%, and so has gone part of the way to a reaction."]}, "runs_below": "They are those on the slab with its adsorbate, and any that ran out of memory. The references' had like inputs, and are left out with their warnings. The first steps were stopped after six on purpose, which our DFT code can call a failure.", "run_times": ["relaxations with a learned potential, and not DFT (67 atoms): 17 s on one shared H100.", "search for poses with the learned potential PET-MAD-S 1.6.0 and D3 (67 atoms): 358 s on 16 vCPUs (AMD EPYC).", "r²SCAN+rVV10 first steps from several poses in our DFT code, 3 runs (67 atoms): 215 to 446 s each on 8 vCPUs (AMD EPYC).", "r²SCAN+rVV10 relaxation in our DFT code, 2 runs (67 atoms): 349 to 361 s each on 8 vCPUs (AMD EPYC).", "r²SCAN+rVV10 forces at displaced structures, for vibrations, in our DFT code (67 atoms): 2,055 s on 8 vCPUs (AMD EPYC).", "r²SCAN+rVV10 single point in our DFT code, 2 runs (67 atoms): 313 to 506 s each on 8 vCPUs (AMD EPYC).", "rev-vdW-DF2 relaxation in our DFT code, 2 runs (67 atoms): 54 to 79 s each on 8 vCPUs (AMD EPYC).", "rev-vdW-DF2 single point in our DFT code, 2 runs (67 atoms): 80 to 255 s each on 8 vCPUs (AMD EPYC, Intel Xeon).", "vdW-DF2 relaxation in our DFT code, 2 runs (67 atoms): 95 to 170 s each on 8 vCPUs (AMD EPYC, Intel Xeon).", "vdW-DF2 single point in our DFT code, 2 runs (67 atoms): 75 to 154 s each on 8 vCPUs (AMD EPYC, Intel Xeon).", "RPBE relaxation in our DFT code, 2 runs (67 atoms): 45 to 79 s each on 8 vCPUs (AMD EPYC, Intel Xeon).", "RPBE single point in our DFT code, 2 runs (67 atoms): 49 to 219 s each on 8 vCPUs (AMD EPYC, Intel Xeon)."]}